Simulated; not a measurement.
{"formula": "Pd5Pt", "space_group": "C2/m", "property": "electric field gradients and quadrupole couplings", "method": {"name": "r²SCAN", "program": "our DFT code", "known_error": "These runs use our DFT code's usual PAW data, as the ground state did."}, "notes": ["The gradients are for atoms at rest. Vzz is the tensor's principal value of largest size. A coupling is the size of eQVzz/h, for the isotope's tabulated quadrupole moment Q (Stone, IAEA, INDC(NDS)-0833, 2021). A site's number counts its element's sites in the structure's order.", "Spin–orbit coupling is left out, which can move the gradients at and beside Pt. In our tests it moved some heavy elements' by next to nothing, and Bi's in Bi₂Se₃ by over half.", "We haven't compared a gradient at Pt with measurement, so the known error doesn't cover it.", "The gradients are those of the magnetic state, whose order, uneven filling of the orbitals or slight distortion can give a site a gradient or an asymmetry that the structure's symmetry forbids. Where it makes a site's atoms differ, the largest is given. An NQR line leaves out the hyperfine field of that order, which would split it.", "The remaining notes are on the crystal's structure and ground state.", "The magnetic orders were compared without spin–orbit coupling, which is strong on Pt, and can change which is lowest."], "caution": "Some of these results are doubtful; see the notes after them.", "structure": {"cell": {"a": 4.797, "b": 8.311, "c": 4.792, "beta": 109.36}, "sites": [["Pd", "2a", 0, 0, 0], ["Pd", "4g", 0, 0.3346, 0], ["Pd", "4h", 0, 0.1671, 0.5], ["Pt", "2d", 0, 0.5, 0.5]], "relaxed_in": "r²SCAN", "starting_structure": "a guess, made by putting other elements into another crystal's structure, and relaxing or resizing it with learned potentials"}, "values": {"sites": {"Pd1": {"Vzz_1e21_V_per_m2": 0.67, "asymmetry": 0.19, "isotope": "105Pd", "quadrupole_coupling_size_MHz": 10.6, "highest_NQR_line_MHz": 3.16}, "Pd2": {"Vzz_1e21_V_per_m2": -0.5, "asymmetry": 0.56, "isotope": "105Pd", "quadrupole_coupling_size_MHz": 7.92, "highest_NQR_line_MHz": 2.25}, "Pd3": {"Vzz_1e21_V_per_m2": -0.56, "asymmetry": 0.32, "isotope": "105Pd", "quadrupole_coupling_size_MHz": 8.94, "highest_NQR_line_MHz": 2.63}, "Pt": {"Vzz_1e21_V_per_m2": 1.0, "asymmetry": 0.17, "Vzz_axis": "at 30° to its shortest bond (to Pd)"}}}, "ground_state": {"method": "r²SCAN", "program": "our DFT code", "energy_above_hull_meV_per_atom": 2, "magnetic_order": "ferromagnetic"}, "notes_on_the_results": {"notes": ["At Pt, a coarser mesh of k-points changes the gradient by 13%.", "By Löwdin's projections in our DFT code, Pt's d orbitals hold 8.96 electrons, and dxy + dx²−y² − (dxz + dyz)/2 − dz² is +0.02, with z along the axis of Vzz. These counts move charge from anions to cations, so they compare only between sites with like neighbours, and to about 0.03 electron. A positive imbalance makes Vzz more positive, but uneven p orbitals, which aren't counted, often outweigh it.", "The gradient at Pd1, Pd2, Pd3 and Pt is what is left of large parts that cancel. In our repeats of gradients over 0.3 × 10²¹ V/m² that passed our other checks, our DFT code's and VASP's sizes differed by over a quarter at 3 of 36 sites of Pd.", "At Pd1, Pd2 and Pd3, a coarser mesh of k-points may change the gradient by up to a quarter, or by 0.04 × 10²¹ V/m² where it is small.", "The remaining notes are on the crystal's structure and ground state.", "DFT often gives a metal weak moments that the real one lacks, so this one's may not be real.", "Spin–orbit coupling takes the ground state's density of states at the Fermi level from 1.39 to 1.66 per eV per atom. So large a change may come from a sharp peak, and is then unreliable.", "Spin–orbit coupling takes the ground state's largest spin moment from 0.51 to 0.35 μB."]}, "run_times": {"this_property": ["Our DFT code, r²SCAN single point with electric field gradients (6 atoms, 4,500 k-points, spin-polarised): 66 s on 16 vCPUs (Intel Xeon).", "Our DFT code, r²SCAN single point with electric field gradients on a coarser k-mesh as a check (6 atoms, 13×13×13 k-mesh, spin-polarised): 84 s on 16 vCPUs (Intel Xeon).", "Our DFT code, r²SCAN single point (6 atoms, 972 k-points, spin-polarised): 36 s on 16 vCPUs (AMD EPYC).", "Together these used 50 vCPU-minutes."]}}